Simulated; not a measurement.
{"material": "amorphous SiO₂/largely crystalline HfO₂ with an oxide layer of 50% Nb and 50% Tb", "family": "dipole layers between amorphous silica and largely crystalline hafnia", "design": {"dopant": "Nb", "codopant": "Tb", "share": 50}, "added_cations_1e14_per_cm2": {"Nb": 3.63, "Tb": 3.63}, "method": "Learned potentials made this structure. NEP89 quenched the two films, and PET-MAD relaxed them, and then, with every mass set to 25 u, melted the middle of the stack at 5000 K, held it at 3200 K for 4.5 ps, cooled it to 1400 K in 9 ps and then to 100 K, and relaxed it. r²SCAN in our DFT code at 500 eV (PAW, Γ point, dipole correction) then relaxed it for up to 12 steps, towards 0.12 eV/Å. Atoms tagged 0 stayed where the potentials put them, and those tagged 2 moved as one body. The undoped stacks' and crystalline oxides' values were calculated beforehand in our DFT code, with the same PAW files. A threshold shift is the vacuum step of a blank, which is the same stack with a layer of HfO₂, less this stack's. The learned potential is poor for open 4f shells, so it melted Y in place of Tb, and only the DFT relaxation tells the two apart. There Tb is trivalent, with its 4f electrons held in the core, so their levels are left out of the gap.", "check_against_measurements": "This method missed its check: for six elements, differences between mean shifts were 0.32 V off, where 0.25 was allowed and predicting no change gives 0.44. That supports a large change's direction, and not its size. The other quantities are unchecked. No measured shift was compared for Nb. No measured shift was compared for Tb.", "limits": "There is no silicon channel, gate metal or fixed charge, and the layer was put at the interface by hand. The potentials have no explicit long-range electrostatics. PET-MAD's energies favour large dipoles more than r²SCAN's do, so it probably exaggerates differences between layers. The slab's free faces can set its gap. The melt's height is fixed by an assumed volume for each oxide, which the added thickness mostly repeats.", "note": "This is one small glass. Its step scatters from glass to glass by 0.6 to 1.2 V, depending on the layer, so only the mean of many is a prediction. A state's shares are as our DFT code divides it among the atoms, and another division would give other shares.", "caution": "Some of these results are doubtful; see the notes after them.", "zero_of_the_shifts": "The blank only adds HfO₂ to HfO₂, which should shift nothing, yet its vacuum step lies 0.26 ± 0.05 V from that of the stack with no layer, for an unknown cause. So the zero of these shifts is unsure by about that much, and those from the blank were mostly more negative than the measured ones. This layer's mean shift is negative from the blank and positive from the stack with no layer, so the calculation doesn't show which way it moves a threshold.", "threshold_shift_of_all_cells_V": {"mean": -0.138, "standard_error": 0.072, "cells": 128, "mean_from_the_stack_with_no_layer": 0.127}, "r2SCAN": {"vacuum_step_hafnia_less_silica_eV": -1.408, "slab_gap_eV": 2.957, "highest_filled_state_shares": {"O": 0.94, "Si": 0.0, "Hf": 0.06, "Nb": 0.0, "Tb": 0.0}, "lowest_empty_state_shares": {"O": 0.32, "Si": 0.02, "Hf": 0.0, "Nb": 0.65, "Tb": 0.01}, "threshold_shift_V": -0.978, "largest_force_left_eV_per_angstrom": 0.067, "dopants": {"Nb": {"effective_coordination_number": 4.09, "oxygen_bond_angstrom": 1.89, "share_of_its_oxygens_on_Si": 0.31, "share_of_its_oxygens_on_Hf": 0.38}, "Tb": {"effective_coordination_number": 5.34, "oxygen_bond_angstrom": 2.272, "share_of_its_oxygens_on_Si": 0.43, "share_of_its_oxygens_on_Hf": 0.43}}, "Si_O_Si_bridges": 42, "oxygens_on_one_Si": 12, "O_O_bonds": 0}, "structure_from_the_learned_potentials": {"cell_angstrom": [10.5, 10.5, 30.0], "elements": "O Si Si Si O O O Si O O O Si Si O Si O Si Si Si O Si O O Si O O O Si Si O O O O O Si O O Si O O Si O O O O Si O O Si O O O O Si O Si O O O Si Si O O Si O O O O O O O O Hf O O Hf O O O O Hf O O Hf Hf O Hf O O O Hf O Hf O O O O O Hf O Hf O O O Hf O O Hf O O Hf Hf O O Hf O O O O Hf Hf O O O O Hf O Hf O O Hf O O O Hf O O O Hf O Hf O O Hf O Nb O Tb Tb O O O O Nb O O O O O O Tb Nb O O O Nb O Tb", "tags": "111000111110010001101110010110011100010110000011001010110000011100100001212122111212211222111112212121112212111121222211221111222212112222221121111111111111111111111111", "positions_angstrom": [[3.556, 3.027, 12.619], [4.079, 4.282, 11.737], [6.42, 7.328, 9.43], [1.159, 3.825, 6.246], [6.919, 7.622, 6.262], [6.469, 1.469, 6.483], [10.287, 4.168, 10.192], [9.936, 4.387, 11.761], [5.819, 0.504, 14.007], [7.476, 1.252, 11.75], [4.072, 10.126, 11.547], [8.874, 3.632, 6.572], [10.361, 4.846, 8.747], [2.349, 8.805, 13.003], [3.841, 4.795, 6.05], [1.033, 4.197, 7.833], [7.846, 0.888, 7.161], [7.105, 1.498, 10.117], [4.785, 9.93, 10.104], [4.77, 3.497, 5.651], [7.02, 4.582, 11.024], [10.019, 0.756, 10.637], [4.481, 8.703, 20.705], [8.081, 8.376, 7.146], [1.217, 0.791, 8.483], [8.366, 4.764, 11.901], [1.856, 8.238, 7.664], [1.687, 8.439, 14.414], [0.519, 10.45, 9.698], [8.982, 2.022, 6.865], [10.392, 9.069, 9.115], [5.673, 4.509, 11.952], [5.559, 8.485, 10.204], [4.74, 7.1, 18.812], [2.26, 1.358, 7.38], [3.602, 4.779, 7.649], [3.718, 9.927, 8.873], [7.068, 1.283, 13.377], [2.317, 4.683, 5.458], [7.166, 3.161, 10.168], [2.553, 10.037, 11.999], [7.567, 8.204, 8.705], [1.594, 2.268, 6.231], [10.159, 4.002, 5.62], [4.715, 6.122, 5.728], [6.066, 3.047, 6.534], [3.127, 5.517, 12.309], [5.642, 0.804, 9.987], [0.318, 7.854, 8.139], [0.245, 6.421, 8.913], [0.256, 9.269, 14.592], [8.157, 9.908, 6.604], [1.94, 0.8, 12.858], [4.162, 3.597, 8.591], [10.228, 3.102, 12.656], [1.776, 5.611, 13.235], [7.372, 3.883, 6.01], [3.384, 2.216, 8.192], [7.768, 0.681, 8.746], [3.17, 9.232, 7.497], [5.41, 7.195, 6.738], [3.928, 4.004, 10.137], [6.913, 6.039, 10.278], [9.746, 9.279, 15.933], [5.585, 6.609, 8.253], [2.811, 0.039, 6.604], [1.661, 9.852, 10.704], [9.612, 7.793, 7.018], [8.996, 4.578, 7.894], [4.389, 8.449, 6.806], [5.712, 3.369, 8.106], [1.572, 6.832, 14.282], [4.286, 10.406, 24.114], [1.961, 6.761, 18.895], [5.758, 10.407, 22.729], [3.267, 10.472, 20.389], [2.993, 8.664, 24.486], [8.278, 6.905, 22.534], [7.213, 8.66, 20.882], [7.092, 4.939, 17.183], [9.387, 1.545, 18.085], [8.282, 3.406, 22.536], [9.769, 8.428, 20.505], [4.286, 3.406, 24.116], [6.87, 5.159, 23.02], [7.527, 10.454, 18.877], [0.757, 4.959, 19.177], [5.753, 6.908, 22.727], [0.187, 1.656, 24.537], [0.186, 8.658, 24.539], [6.041, 1.673, 19.202], [9.742, 5.049, 20.675], [8.73, 3.246, 20.51], [2.467, 3.826, 18.705], [1.902, 5.115, 20.901], [3.033, 10.407, 22.528], [5.434, 8.655, 24.542], [1.892, 8.721, 20.826], [9.538, 3.406, 24.117], [4.446, 5.247, 20.513], [1.62, 5.161, 23.015], [2.064, 1.613, 20.825], [2.623, 9.232, 18.425], [10.285, 3.185, 18.904], [1.623, 1.658, 23.013], [0.502, 6.91, 22.724], [3.552, 6.377, 16.576], [6.873, 1.656, 23.022], [7.068, 1.738, 20.946], [6.398, 1.723, 16.813], [5.956, 8.792, 19.282], [8.618, 6.754, 20.4], [5.758, 3.408, 22.73], [7.164, 5.112, 20.638], [1.622, 8.659, 23.012], [0.507, 10.408, 22.723], [0.185, 5.158, 24.539], [5.431, 5.158, 24.542], [9.906, 6.546, 18.704], [3.382, 3.401, 20.429], [9.536, 6.907, 24.116], [8.284, 10.4, 22.536], [4.5, 1.734, 20.574], [0.017, 8.328, 16.992], [9.066, 2.881, 16.419], [8.78, 10.222, 20.502], [3.031, 3.409, 22.532], [9.541, 10.404, 24.116], [8.244, 5.159, 24.49], [8.247, 1.659, 24.491], [0.688, 8.477, 18.969], [2.991, 5.163, 24.486], [7.168, 2.781, 14.15], [10.313, 10.367, 18.919], [6.872, 8.657, 23.02], [3.026, 6.916, 22.53], [0.505, 3.409, 22.724], [2.994, 1.66, 24.485], [4.283, 6.909, 24.115], [5.435, 1.656, 24.542], [3.287, 6.971, 20.437], [9.263, 0.225, 16.474], [8.244, 8.656, 24.492], [5.94, 5.347, 19.044], [1.823, 4.332, 14.315], [2.352, 2.365, 13.989], [0.445, 5.552, 12.323], [8.628, 6.594, 16.872], [6.848, 10.243, 15.771], [8.317, 8.479, 15.708], [7.827, 2.684, 18.774], [3.228, 2.213, 15.509], [0.595, 2.102, 14.761], [6.741, 3.363, 15.964], [2.689, 8.833, 15.622], [9.592, 1.51, 20.668], [0.835, 4.582, 16.833], [5.123, 3.508, 18.708], [8.334, 0.449, 13.994], [9.226, 5.279, 15.125], [10.054, 0.975, 12.771], [10.321, 3.86, 15.464], [7.319, 7.094, 18.787], [5.126, 4.026, 15.645], [4.892, 10.492, 18.948], [3.635, 8.114, 17.123], [5.386, 8.804, 16.929], [3.167, 4.224, 16.687]]}, "structure_after_r2SCAN": {"cell_angstrom": [10.5, 10.5, 30.0], "elements": "O Si Si Si O O O Si O O O Si Si O Si O Si Si Si O Si O O Si O O O Si Si O O O O O Si O O Si O O Si O O O O Si O O Si O O O O Si O Si O O O Si Si O O Si O O O O O O O O Hf O O Hf O O O O Hf O O Hf Hf O Hf O O O Hf O Hf O O O O O Hf O Hf O O O Hf O O Hf O O Hf Hf O O Hf O O O O Hf Hf O O O O Hf O Hf O O Hf O O O Hf O O O Hf O Hf O O Hf O Nb O Tb Tb O O O O Nb O O O O O O Tb Nb O O O Nb O Tb", "tags": "111000111110010001101110010110011100010110000011001010110000011100100001212122111212211222111112212121112212111121222211221111222212112222221121111111111111111111111111", "positions_angstrom": [[3.782, 2.772, 12.503], [4.245, 4.117, 11.725], [6.444, 7.298, 9.424], [1.159, 3.825, 6.246], [6.919, 7.622, 6.262], [6.469, 1.469, 6.483], [10.311, 4.082, 10.168], [10.001, 4.248, 11.761], [5.907, 0.13, 13.851], [7.474, 1.044, 11.603], [4.171, 10.051, 11.504], [8.874, 3.632, 6.572], [10.361, 4.846, 8.747], [2.536, 8.382, 12.729], [3.841, 4.795, 6.05], [1.033, 4.197, 7.833], [7.846, 0.888, 7.161], [7.09, 1.471, 10.063], [4.84, 9.922, 10.043], [4.77, 3.497, 5.651], [7.119, 4.543, 10.998], [10.198, 0.727, 10.704], [4.806, 8.125, 20.355], [8.081, 8.376, 7.146], [1.217, 0.791, 8.483], [8.467, 4.745, 11.861], [1.856, 8.238, 7.664], [1.931, 8.125, 14.198], [0.599, 10.403, 9.697], [8.982, 2.022, 6.865], [10.392, 9.069, 9.115], [5.811, 4.409, 11.959], [5.596, 8.474, 10.171], [5.029, 6.536, 18.432], [2.26, 1.358, 7.38], [3.602, 4.779, 7.649], [3.718, 9.927, 8.873], [7.135, 0.916, 13.206], [2.317, 4.683, 5.458], [7.241, 3.119, 10.152], [2.67, 9.732, 11.875], [7.567, 8.204, 8.705], [1.594, 2.268, 6.231], [10.159, 4.002, 5.62], [4.715, 6.122, 5.728], [6.066, 3.047, 6.534], [3.314, 5.326, 12.311], [5.6, 0.845, 9.886], [0.318, 7.854, 8.139], [0.245, 6.421, 8.913], [0.494, 8.946, 14.312], [8.157, 9.908, 6.604], [2.086, 0.42, 12.824], [4.162, 3.597, 8.591], [10.207, 2.984, 12.756], [1.947, 5.329, 13.176], [7.372, 3.883, 6.01], [3.384, 2.216, 8.192], [7.768, 0.681, 8.746], [3.17, 9.232, 7.497], [5.41, 7.195, 6.738], [4.004, 3.967, 10.136], [6.949, 6.006, 10.265], [10.007, 8.828, 15.651], [5.585, 6.609, 8.253], [2.811, 0.039, 6.604], [1.756, 9.667, 10.591], [9.612, 7.793, 7.018], [8.996, 4.578, 7.894], [4.389, 8.449, 6.806], [5.712, 3.369, 8.106], [1.735, 6.524, 14.232], [4.647, 9.823, 23.757], [2.304, 6.24, 18.491], [6.119, 9.824, 22.372], [3.59, 9.92, 20.028], [3.354, 8.081, 24.129], [8.639, 6.322, 22.178], [7.537, 8.097, 20.539], [7.427, 4.443, 16.969], [9.741, 1.062, 17.764], [8.642, 2.823, 22.179], [10.081, 7.934, 20.215], [4.647, 2.824, 23.76], [7.231, 4.576, 22.663], [7.803, 9.866, 18.499], [1.058, 4.476, 18.838], [6.114, 6.325, 22.37], [0.548, 1.073, 24.18], [0.547, 8.075, 24.182], [6.355, 1.102, 18.862], [10.073, 4.529, 20.338], [9.065, 2.735, 20.156], [2.771, 3.332, 18.341], [2.24, 4.566, 20.538], [3.394, 9.825, 22.171], [5.795, 8.072, 24.185], [2.216, 8.123, 20.483], [9.899, 2.823, 23.76], [4.775, 4.709, 20.206], [1.98, 4.578, 22.658], [2.396, 1.046, 20.454], [2.892, 8.777, 18.132], [10.601, 2.713, 18.536], [1.984, 1.076, 22.656], [0.863, 6.327, 22.367], [3.772, 6.075, 16.071], [7.234, 1.074, 22.665], [7.442, 1.088, 20.588], [6.607, 1.216, 16.578], [6.266, 8.228, 18.944], [8.941, 6.252, 20.08], [6.119, 2.825, 22.373], [7.514, 4.554, 20.316], [1.983, 8.076, 22.655], [0.868, 9.826, 22.366], [0.546, 4.575, 24.182], [5.792, 4.575, 24.186], [10.238, 6.106, 18.428], [3.722, 2.853, 20.053], [9.897, 6.324, 23.759], [8.645, 9.818, 22.179], [4.831, 1.172, 20.243], [0.315, 7.849, 16.655], [9.274, 2.438, 16.074], [9.058, 9.716, 20.136], [3.392, 2.826, 22.175], [9.902, 9.822, 23.759], [8.605, 4.576, 24.133], [8.608, 1.076, 24.134], [0.978, 7.968, 18.668], [3.352, 4.58, 24.129], [7.323, 2.39, 13.97], [10.586, 9.809, 18.548], [7.232, 8.074, 22.663], [3.387, 6.334, 22.173], [0.866, 2.826, 22.367], [3.355, 1.077, 24.128], [4.644, 6.326, 23.758], [5.796, 1.074, 24.185], [3.606, 6.414, 20.073], [9.544, -0.21, 16.14], [8.605, 8.074, 24.136], [6.26, 4.816, 18.755], [2.027, 3.975, 14.15], [2.643, 1.987, 13.85], [0.625, 5.32, 12.263], [8.95, 6.149, 16.581], [7.067, 9.763, 15.524], [8.595, 8.028, 15.418], [8.146, 2.137, 18.437], [3.486, 1.84, 15.375], [0.878, 1.744, 14.599], [6.964, 2.9, 15.806], [2.973, 8.586, 15.343], [9.941, 0.987, 20.216], [0.934, 4.268, 16.531], [5.471, 2.966, 18.481], [8.4, 0.014, 13.736], [9.316, 4.875, 14.784], [10.216, 0.74, 12.833], [10.457, 3.5, 15.119], [7.628, 6.568, 18.48], [5.369, 3.64, 15.531], [5.194, 9.928, 18.61], [3.911, 7.718, 16.787], [5.69, 8.287, 16.611], [3.316, 3.956, 16.35]]}, "notes_on_the_results": {"known_limit": "Where our DFT code holds a lanthanide's 4f shell in the core, it uses pslibrary's PAW files with an added f projector. That projector was set by agreement with VASP, so a repeat in VASP isn't wholly independent. "}, "run_times": ["melt and quench of 2 cells with the learned potential PET-MAD, 64 runs (168 atoms): 2,110 to 5,756 s each on 4 vCPUs (AMD EPYC, Intel Xeon).", "r²SCAN relaxation in our DFT code, 128 runs (168 atoms): 141 to 1,227 s each on 16 vCPUs (AMD EPYC, Intel Xeon).", "HSE06 single point in our DFT code, 4 runs (168 atoms): 643 to 1,823 s each on 16 vCPUs (AMD EPYC, Intel Xeon)."]}